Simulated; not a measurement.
{"formula": "BaSr2WO6", "space_group": "P2_1/c", "property": "effective masses", "method": {"name": "r²SCAN without spin–orbit coupling or phonons, as the bare bands' conductivity masses, averaged over each edge's carriers at 300 K", "program": "The DFT code and BoltzTraP2 26.3.1", "known_error": "We have no test on bands as narrow as its holes', whose masses depend strongly on the functional, and whose real carriers often hop as small polarons, while in our tests the electrons' masses of 12 semiconductors were 8% off HSE06's."}, "notes": ["A carrier's mass is the harmonic mean over directions.", "The distance to the next band is the least at one k-point, among the states within 0.1 eV of the edge.", "Spin–orbit coupling on its heavy atoms can change the masses markedly.", "Coordinates of k are in the reciprocal axes of the conventional cell.", "The remaining notes are on the crystal's structure and ground state.", "In a wide-gap oxide of Ti, V, Nb, Ta, Mo or W, the gap in r²SCAN is typically 0 to 15% below the measured edge of absorption, by our tests."], "values": {"electron_mass_mₑ": 0.97, "electron_masses_by_direction_mₑ": {"at 12° from a": 0.75, "along b": 0.85, "at 12° from the normal to the ab plane": 1.7}, "electron_density_of_states_mass_mₑ": 0.97, "effective_density_of_conduction_states_at_300_K_per_cm3": 2.4e+19, "conduction_bottom_at": "Γ", "distance_to_the_next_conduction_band_eV": 0.21, "hole_mass_mₑ": 4.8, "hole_masses_by_direction_mₑ": {"at 7° from the normal to the ab plane": 3.3, "along b": 5.0, "at 7° from a": 8.7}, "hole_density_of_states_mass_mₑ": 7.4, "effective_density_of_valence_states_at_300_K_per_cm3": 5e+20, "valence_top_at": "zone-boundary point k = (0.5, 0, 0)", "distance_to_the_next_valence_band_eV": 0.0}, "structure": {"cell": {"a": 5.848, "b": 6.309, "c": 10.252, "beta": 123.88}, "sites": [["Ba", "2a", 0, 0, 0], ["Sr", "4e", 0.2207, 0.0464, 0.733], ["W", "2d", 0.5, 0, 0.5], ["O", "4e", 0.1896, 0.1566, 0.4663], ["O", "4e", 0.262, 0.7477, 0.909], ["O", "4e", 0.4103, 0.0842, 0.295]], "relaxed_in": "r²SCAN", "starting_structure": "a calculated one from the Alexandria database"}, "ground_state": {"method": "r²SCAN", "program": "dft", "energy_above_hull_meV_per_atom": 77, "magnetic_order": "none"}, "run_times": {"this_property": ["r²SCAN single point with band energies, 5 runs (20 atoms, 36 k-points): from 10 s (bands at 55 k-points) to 24 s (bands at 320 k-points) on 16 vCPUs (AMD EPYC), summing to 98 s.", "BoltzTraP2, band interpolation and Boltzmann transport (20 atoms, 9 bands, 565 irreducible k-points): 6 s on 4 vCPUs (Intel Xeon).", "Together these used 27 vCPU-minutes."]}}